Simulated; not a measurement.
{"material": "amorphous Al₆₅Si₁₆Hf₁₀Zr₉ oxide", "nominal_atomic_percent": {"Al": 24.3, "Hf": 3.74, "O": 62.62, "Si": 5.98, "Zr": 3.36}, "how_its_cells_were_made": "The learned potential PET-MAD-S 1.6 cooled 6 melts of about 99 atoms (starting temperature 3000 to 3500 K) at 67 to 76 K/ps, with its pressure corrected to DFT's, to 45% of their starting temperature, and then to 300 K in a few ps. VASP, in r²SCAN+rVV10 without spin, then relaxed each glass's atoms and volume at 0 K. Springs kept the hot anions from pairing. So fast a quench leaves more disorder than a real glass has, and the composition may really crystallise or unmix.", "cell": "Number 4 of 6. One cell's values scatter about the glass's.", "atoms_in_the_cell": {"Al": 24, "Hf": 4, "O": 62, "Si": 6, "Zr": 3}, "structure": {"method": "A learned potential's quench, last relaxed in r²SCAN+rVV10 by our DFT code.", "cubic_cell_side_angstrom": 10.426, "positions_angstrom": {"Al": [[0.33, 8.55, 7.83], [2.25, 9.25, 2.86], [5.78, 2.69, 6.99], [0.43, 5.63, 6.51], [8.01, 4.78, 7.83], [1.76, 9.94, 6.03], [6.26, 10.34, 10.41], [8.64, 4.07, 3.0], [4.79, 10.35, 2.79], [6.37, 6.1, 4.14], [4.73, 4.3, 5.07], [0.06, 2.02, 1.33], [5.43, 5.94, 7.39], [9.3, 6.73, 3.75], [8.33, 7.55, 6.71], [0.35, 9.18, 0.57], [10.36, 0.42, 3.53], [5.79, 2.78, 1.69], [7.74, 9.01, 4.0], [8.17, 7.96, 0.98], [3.22, 8.02, 8.21], [4.01, 5.16, 2.12], [3.33, 10.18, 0.21], [4.25, 0.16, 7.7]], "Hf": [[2.75, 2.46, 2.92], [4.44, 8.01, 5.24], [2.61, 3.07, 6.84], [9.67, 5.52, 0.51]], "O": [[6.27, 7.84, 4.32], [4.27, 1.86, 7.42], [8.73, 0.2, 4.15], [9.01, 3.03, 4.44], [9.29, 4.67, 6.58], [4.06, 3.45, 1.67], [6.41, 10.18, 3.6], [1.28, 9.95, 4.29], [3.31, 3.2, 4.79], [7.54, 9.27, 0.17], [8.47, 8.04, 2.69], [1.9, 8.33, 7.08], [3.41, 9.61, 8.94], [0.93, 3.75, 5.76], [7.29, 6.22, 7.16], [7.94, 5.49, 3.94], [8.76, 7.87, 5.06], [0.97, 5.25, 10.17], [7.57, 6.34, 0.59], [0.36, 9.57, 9.27], [5.16, 5.01, 3.43], [3.21, 4.15, 9.59], [1.83, 1.18, 6.68], [9.91, 1.77, 10.07], [9.23, 3.39, 1.34], [0.44, 6.17, 4.77], [6.67, 1.03, 6.43], [2.99, 0.55, 2.53], [4.89, 9.91, 1.01], [9.52, 2.12, 6.83], [2.95, 6.77, 4.88], [5.13, 1.7, 3.06], [4.61, 7.52, 7.31], [1.58, 2.52, 8.69], [7.19, 3.01, 2.8], [7.04, 3.31, 8.06], [9.81, 5.49, 2.5], [10.3, 0.1, 1.72], [0.02, 9.9, 6.78], [9.86, 7.63, 0.48], [1.78, 5.15, 7.61], [3.77, 9.78, 6.16], [9.94, 7.04, 7.43], [7.66, 9.05, 7.21], [3.9, 8.92, 3.48], [6.58, 1.57, 0.5], [5.36, 5.95, 5.57], [0.68, 2.02, 3.12], [1.33, 7.7, 2.93], [1.67, 2.74, 0.99], [3.48, 1.44, 10.17], [2.39, 5.24, 2.84], [6.09, 3.18, 5.32], [8.81, 4.55, 9.36], [4.93, 6.16, 1.06], [8.25, 0.85, 8.62], [5.8, 5.68, 9.06], [5.84, 10.39, 8.6], [6.49, 4.01, 0.51], [2.07, 9.23, 0.99], [4.47, 4.26, 6.97], [2.83, 6.84, 9.37]], "Si": [[2.22, 5.39, 9.19], [9.8, 3.29, 5.81], [2.53, 2.71, 10.03], [7.22, 0.08, 7.65], [6.14, 5.58, 0.17], [1.79, 6.43, 3.79]], "Zr": [[7.03, 1.62, 4.26], [0.07, 1.04, 8.17], [8.03, 2.64, 9.91]]}}, "density": {"method": "The volume that VASP's r²SCAN+rVV10 gave after the learned potential's quench.", "known_error": "It was 4% from the measured density (root mean square) in 45 oxide glasses and dense films.", "g_per_cm3": 4.1}, "thermal_conductivity": {"method": "Calculated by the harmonic theory of Allen and Feldman, in r²SCAN+rVV10 without spin, by our plane-wave PAW DFT code. That relaxed the cell's atoms again at its volume, to 0.003 eV/Å, and found its force constants by perturbation theory, at 500 eV and Γ. They were interpolated to 4×4×4 wavevectors, with the long-ranged forces of the Born charges. A mode's diffusivity sums its couplings to the others by the heat flux, and we gave that sum's delta function a Gaussian's standard deviation of 1.5 meV, which is four spacings of the lower half of the modes. The modes have Bose–Einstein statistics, and the structure is frozen at every temperature. Anharmonicity, the long free paths of sound waves, any electrons' heat and a film's interfaces are left out.", "known_error": "It usually reads low, and it failed its check on films. For about 55 bulk oxide glasses at room temperature, it gave a median 0.8 of the measured value, and 0.65 to 1.1 for eight in ten. About a quarter of those were measured as diffusivities, which we multiplied by our own heat capacities. For 19 oxide and nitride films the median was 0.8 too, but that range was 0.5 to 1.6, and it predicted the changes between one laboratory's films no better than assuming none. In–Zn and In–Ga–Zn oxides read 0.45 to 0.75, and no oxide of Hf or Zr could be checked. Other temperatures are nearly unchecked, and the cold values can be much lower still, as Si₃N₄'s was at 100 K.", "at_300_k_w_per_m_k": 1.11, "along_x_y_and_z_at_300_k_w_per_m_k": [1.05, 1.2, 1.09], "by_temperature_w_per_m_k": {"100 K": 0.452, "150 K": 0.692, "200 K": 0.876, "250 K": 1.01, "300 K": 1.11, "400 K": 1.24, "500 K": 1.31, "600 K": 1.36}}, "dielectric_response": {"method": "Perturbation theory in r²SCAN+rVV10 by our DFT code, on a shifted 2×2×2 mesh, with the ions' part from the harmonic modes at Γ. One soft mode can dominate that part in a cell.", "known_error": "These weren't themselves checked against measurements. In 356 oxide cells both constants were a median 2% above those of a method in VASP, whose static constant erred by about 25% against measured oxides. That one was 1.6 to 1.8 times too high for five of nine films with much La or Zr, and only 0.4 to 0.6 of the four highest measured constants, those of Nb₂O₅, SrTa₂O₆, LaLuO₃ and a bismuth borate.", "electronic_dielectric_constant": 3.06, "static_dielectric_constant": 8.97, "mean_born_charges_e": {"Al": 2.82, "Hf": 4.55, "O": -1.92, "Si": 3.34, "Zr": 4.44}}, "run_times": ["r²SCAN+rVV10 relaxation, perturbation theory with a field and Allen–Feldman sums in our DFT code (99 atoms): 395 s on 16 vCPUs (AMD EPYC)."]}